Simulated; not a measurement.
{"material": "amorphous Be₂Ga₂O₅ on InP", "family": "amorphous insulators on silicon, germanium and other cubic channels", "design": {"channel": "InP", "host": "Be", "guest": "Ga", "share": 0.5, "nitrogen": 0}, "what": "one cell of amorphous Be₂Ga₂O₅", "formula": "Be30Ga30O75", "method": "Quenched from the melt with the learned potential PET-MAD, which also gave the vibrations, and relaxed with its cell in r²SCAN (our DFT code). The gap with vibrations is from one snapshot, so its difference from the gap at rest is noisy. A gap is at Γ. It passes over one filled level for every 20 anions, and up to as many empty ones that are spread over fewer than ten atoms. The optical permittivity is from r²SCAN in VASP.", "check_against_measurements": {"summary": "This method failed its check, against internal photoemission from one group on 12 channels and photoemission from seven groups on silicon. Between channels, a change in the insulator's conduction edge over the channel's valence edge was 0.68 eV off (root mean square), where 0.5 was allowed and predicting no change gives 0.70. A change of insulator was 0.69 eV off for electrons, against 0.64, and 0.87 for holes, against 0.92. Without silica, both were about twice as far off as predicting no change. Against internal photoemission, the conduction edges of insulators other than silica lay 0.5 eV too low on silicon, on average, and 0.5 eV too high on germanium. Barriers for holes were 0.7 eV too high on average, and Al₂O₃'s and HfO₂'s on silicon 0.9 to 2.3 eV too high. Nine of the alloy channels weren't compared, SiGe among them. The channel's gap, which the barrier for electrons subtracts, is unchecked, as are the density, the permittivity and the bonds.", "properties": {}}, "caveats": ["By our own rule, a cell is partly crystallised if its cations' strongest Bragg peak is over half a perfect crystal's. Glassy ones have 0.15 to 0.4 of it, and some lie between.", "The hybrid's gaps of these glasses can miss those of real films by about 2 eV either way. Silica's is 9.9 eV against a measured 8.9 (Afanas'ev and Stesmans, 2000)."], "quench_ps": 15.0, "partly_crystallised": false, "density_g_cm3": 3.849, "optical_permittivity_zz": 2.921, "gap_ev": {"r2scan": 3.509, "hse06": 4.698, "dielectric_dependent_pbe0": 6.397, "dielectric_dependent_pbe0_with_vibrations": 6.003}, "cations": {"Be": {"anions_around": 3.667, "median_bond_angstrom": 1.609}, "Ga": {"anions_around": 4.167, "median_bond_angstrom": 1.86}}, "largest_force_left_ev_angstrom": 0.04, "structure_from_learned_potential": {"lattice_angstrom": [[11.607, 0.0, 0.0], [0.0, 11.607, 0.0], [0.0, 0.0, 11.607]], "sites_fractional": [["O", 0.8703, 0.3673, 0.5323], ["Be", 0.7397, 0.3275, 0.8023], ["O", 0.7449, 0.1185, 0.9277], ["O", 0.0087, 0.342, 0.3559], ["Be", 0.3467, 0.0274, 0.026], ["O", 0.5741, 0.2334, 0.3537], ["Be", 0.9957, 0.4253, 0.4655], ["Be", 0.0768, 0.8794, 0.3913], ["Ga", 0.0102, 0.3482, 0.8424], ["O", 0.7473, 0.8299, 0.2323], ["Ga", 0.9342, 0.3244, 0.2165], ["O", 0.3787, 0.9867, 0.3704], ["O", 0.7454, 0.6557, 0.8665], ["O", 0.017, 0.7092, 0.8529], ["Ga", 0.1434, 0.2719, 0.601], ["O", 0.1546, 0.6211, 0.6732], ["Ga", 0.9447, 0.677, 0.393], ["Ga", 0.6043, 0.8327, 0.1547], ["Ga", 0.2253, 0.1559, 0.2299], ["O", 0.2951, 0.6197, 0.4557], ["Be", 0.4455, 0.9615, 0.481], ["O", 0.4362, 0.4137, 0.379], ["Be", 0.5607, 0.549, 0.2023], ["O", 0.0441, 0.6162, 0.282], ["Ga", 0.1942, 0.8803, 0.1423], ["O", 0.9, 0.999, 0.156], ["O", 0.7342, 0.2718, 0.6864], ["O", 0.6505, 0.3355, 0.8967], ["Be", 0.7982, 0.1663, 0.6448], ["O", 0.0853, 0.1452, 0.1599], ["O", 0.8172, 0.6349, 0.291], ["O", 0.4458, 0.8336, 0.5303], ["Be", 0.3931, 0.9612, 0.246], ["Ga", 0.8765, 0.7315, 0.9175], ["O", 0.0319, 0.169, 0.5451], ["Ga", 0.1951, 0.6481, 0.3271], ["O", 0.8761, 0.0791, 0.7047], ["Be", 0.4001, 0.7245, 0.197], ["Be", 0.1355, 0.6851, 0.7888], ["O", 0.2966, 0.4774, 0.9965], ["Be", 0.2699, 0.0338, 0.4395], ["Ga", 0.781, 0.2659, 0.9921], ["O", 0.5219, 0.782, 0.9173], ["Be", 0.7411, 0.3145, 0.5556], ["Be", 0.4243, 0.5247, 0.0235], ["Ga", 0.3651, 0.407, 0.2335], ["O", 0.4774, 0.4624, 0.1355], ["O", 0.5484, 0.5977, 0.5224], ["O", 0.8835, 0.4677, 0.1649], ["O", 0.6659, 0.9705, 0.1062], ["O", 0.8079, 0.2686, 0.2997], ["Be", 0.7734, 0.9718, 0.1961], ["O", 0.978, 0.091, 0.3567], ["O", 0.2732, 0.1276, 0.9236], ["O", 0.1127, 0.0234, 0.709], ["Ga", 0.9657, 0.9562, 0.0206], ["O", 0.2955, 0.2845, 0.158], ["Be", 0.0932, 0.5087, 0.6462], ["Ga", 0.4199, 0.1687, 0.8642], ["Be", 0.6984, 0.6465, 0.74], ["Ga", 0.2702, 0.3223, 0.9971], ["Be", 0.5407, 0.3439, 0.4263], ["O", 0.0226, 0.0882, 0.9485], ["Ga", 0.975, 0.5973, 0.1419], ["O", 0.7321, 0.0136, 0.3291], ["O", 0.3326, 0.0247, 0.5744], ["O", 0.1104, 0.3053, 0.9659], ["O", 0.5607, 0.0321, 0.5234], ["O", 0.7132, 0.7979, 0.5014], ["O", 0.1037, 0.9345, 0.2608], ["O", 0.3182, 0.0394, 0.1639], ["O", 0.4682, 0.1477, 0.7178], ["Be", 0.37, 0.8806, 0.6379], ["Ga", 0.3615, 0.7735, 0.9426], ["O", 0.8572, 0.3397, 0.8694], ["O", 0.1232, 0.7506, 0.4336], ["Ga", 0.6542, 0.111, 0.422], ["O", 0.8638, 0.8933, 0.9121], ["Be", 0.3574, 0.1425, 0.6347], ["O", 0.2251, 0.7164, 0.8845], ["O", 0.773, 0.1747, 0.5105], ["O", 0.1064, 0.4155, 0.5516], ["O", 0.0796, 0.847, 0.0335], ["O", 0.6307, 0.3851, 0.5144], ["O", 0.6613, 0.2325, 0.1028], ["O", 0.4584, 0.8519, 0.1983], ["O", 0.0663, 0.2295, 0.7504], ["O", 0.2112, 0.1466, 0.386], ["O", 0.6606, 0.9495, 0.7722], ["Ga", 0.8773, 0.4943, 0.6291], ["O", 0.996, 0.4738, 0.7377], ["Ga", 0.4385, 0.5732, 0.4131], ["O", 0.2429, 0.838, 0.6465], ["Be", 0.5343, 0.3902, 0.9165], ["Be", 0.1044, 0.7331, 0.9599], ["Ga", 0.2136, 0.7133, 0.5589], ["O", 0.2504, 0.5183, 0.2387], ["O", 0.1404, 0.9706, 0.4813], ["O", 0.4516, 0.9044, 0.7409], ["Be", 0.0875, 0.0924, 0.4367], ["O", 0.2595, 0.746, 0.2134], ["O", 0.8712, 0.6992, 0.0756], ["O", 0.6641, 0.4655, 0.2494], ["O", 0.9342, 0.8355, 0.4011], ["O", 0.916, 0.2529, 0.0778], ["Ga", 0.1385, 0.1071, 0.8414], ["Be", 0.6351, 0.5071, 0.5639], ["Be", 0.0086, 0.1082, 0.6705], ["O", 0.6044, 0.7314, 0.7129], ["Ga", 0.5507, 0.0177, 0.6834], ["O", 0.4192, 0.3132, 0.921], ["Be", 0.7812, 0.7102, 0.1802], ["Be", 0.5583, 0.8342, 0.7925], ["Be", 0.1841, 0.9576, 0.6119], ["O", 0.096, 0.6186, 0.0445], ["O", 0.2856, 0.246, 0.644], ["O", 0.475, 0.0707, 0.9776], ["Ga", 0.2392, 0.5871, 0.0937], ["Be", 0.0091, 0.0422, 0.2347], ["Ga", 0.9107, 0.2186, 0.4228], ["O", 0.9558, 0.565, 0.506], ["Be", 0.7866, 0.5156, 0.247], ["O", 0.7305, 0.5449, 0.6569], ["Ga", 0.5779, 0.7534, 0.5574], ["Ga", 0.6664, 0.3049, 0.2417], ["Ga", 0.7971, 0.0082, 0.8245], ["O", 0.5217, 0.5245, 0.927], ["Be", 0.0354, 0.1943, 0.042], ["Ga", 0.6205, 0.0944, 0.0269], ["O", 0.303, 0.9005, 0.0135], ["Ga", 0.7816, 0.8723, 0.3883], ["Ga", 0.6095, 0.6514, 0.9556], ["O", 0.3863, 0.6621, 0.0637], ["O", 0.4802, 0.6376, 0.2753], ["O", 0.6409, 0.6755, 0.1134]]}, "structure_after_r2scan": {"lattice_angstrom": [[11.382, -0.202, 0.059], [-0.202, 11.69, 0.221], [0.059, 0.221, 11.557]], "sites_fractional": [["O", 0.8696, 0.366, 0.5426], ["Be", 0.7365, 0.3176, 0.8004], ["O", 0.7459, 0.1254, 0.9277], ["O", 0.0078, 0.3462, 0.3586], ["Be", 0.353, 0.0315, 0.0294], ["O", 0.569, 0.2251, 0.3615], ["Be", 0.9937, 0.4254, 0.4698], ["Be", 0.0789, 0.8746, 0.3933], ["Ga", 0.0168, 0.3504, 0.8353], ["O", 0.7479, 0.8287, 0.2304], ["Ga", 0.935, 0.3332, 0.2169], ["O", 0.3709, 0.9684, 0.3775], ["O", 0.755, 0.6586, 0.8613], ["O", 0.0286, 0.7322, 0.8374], ["Ga", 0.1486, 0.2783, 0.5925], ["O", 0.176, 0.6257, 0.6704], ["Ga", 0.935, 0.6727, 0.3886], ["Ga", 0.6042, 0.8304, 0.1475], ["Ga", 0.2343, 0.151, 0.2257], ["O", 0.2936, 0.6076, 0.4521], ["Be", 0.4309, 0.9463, 0.493], ["O", 0.4312, 0.4033, 0.3787], ["Be", 0.5611, 0.5495, 0.2008], ["O", 0.0401, 0.6258, 0.2777], ["Ga", 0.1922, 0.8725, 0.1431], ["O", 0.902, 0.9986, 0.1577], ["O", 0.7214, 0.2602, 0.6877], ["O", 0.6504, 0.3392, 0.897], ["Be", 0.793, 0.164, 0.6447], ["O", 0.0932, 0.1391, 0.1538], ["O", 0.8093, 0.6323, 0.2891], ["O", 0.4122, 0.8126, 0.5506], ["Be", 0.3975, 0.9566, 0.2507], ["Ga", 0.8875, 0.7403, 0.9094], ["O", 0.0337, 0.1715, 0.5404], ["Ga", 0.1933, 0.6423, 0.3284], ["O", 0.8756, 0.0841, 0.7056], ["Be", 0.4017, 0.7211, 0.1983], ["Be", 0.1606, 0.7251, 0.7635], ["O", 0.2966, 0.4869, 0.992], ["Be", 0.2638, 0.0244, 0.4394], ["Ga", 0.7854, 0.2712, 0.9934], ["O", 0.5419, 0.7918, 0.9301], ["Be", 0.7369, 0.3124, 0.5575], ["Be", 0.4266, 0.5328, 0.02], ["Ga", 0.36, 0.4093, 0.2324], ["O", 0.4759, 0.4668, 0.1319], ["O", 0.5361, 0.5864, 0.5335], ["O", 0.8824, 0.473, 0.1628], ["O", 0.6647, 0.9743, 0.1091], ["O", 0.8067, 0.2676, 0.2995], ["Be", 0.7728, 0.9712, 0.1984], ["O", 0.9793, 0.0906, 0.3543], ["O", 0.2736, 0.1248, 0.9214], ["O", 0.1068, 0.0277, 0.7117], ["Ga", 0.9669, 0.957, 0.0228], ["O", 0.2969, 0.2874, 0.1541], ["Be", 0.1066, 0.5168, 0.6461], ["Ga", 0.4201, 0.1778, 0.8611], ["Be", 0.6986, 0.6446, 0.7394], ["Ga", 0.2721, 0.333, 0.9952], ["Be", 0.5354, 0.3351, 0.43], ["O", 0.0157, 0.0945, 0.9476], ["Ga", 0.9759, 0.6051, 0.1352], ["O", 0.7303, 0.0087, 0.3326], ["O", 0.3284, 0.0118, 0.5835], ["O", 0.1143, 0.3062, 0.9603], ["O", 0.5537, 0.0128, 0.5291], ["O", 0.6886, 0.791, 0.4954], ["O", 0.1073, 0.9326, 0.2613], ["O", 0.3386, 0.0467, 0.1677], ["O", 0.4644, 0.1433, 0.7158], ["Be", 0.3507, 0.88, 0.6611], ["Ga", 0.3741, 0.7878, 0.9439], ["O", 0.8602, 0.3351, 0.8598], ["O", 0.1404, 0.7566, 0.43], ["Ga", 0.6496, 0.1002, 0.4255], ["O", 0.8605, 0.8976, 0.9162], ["Be", 0.3558, 0.1352, 0.6301], ["O", 0.239, 0.7333, 0.879], ["O", 0.7691, 0.1721, 0.5107], ["O", 0.1106, 0.4227, 0.5513], ["O", 0.0813, 0.8495, 0.0285], ["O", 0.6277, 0.383, 0.5147], ["O", 0.6613, 0.2339, 0.1053], ["O", 0.461, 0.8475, 0.2072], ["O", 0.0738, 0.2349, 0.7448], ["O", 0.2167, 0.1392, 0.3831], ["O", 0.6612, 0.9496, 0.7724], ["Ga", 0.8784, 0.4941, 0.6331], ["O", 0.0032, 0.4813, 0.7369], ["Ga", 0.4371, 0.5586, 0.4141], ["O", 0.2167, 0.834, 0.667], ["Be", 0.5364, 0.3984, 0.914], ["Be", 0.1137, 0.7414, 0.9461], ["Ga", 0.239, 0.7201, 0.5508], ["O", 0.2409, 0.5136, 0.2351], ["O", 0.1317, 0.9682, 0.4866], ["O", 0.4451, 0.8949, 0.7556], ["Be", 0.0874, 0.0921, 0.4365], ["O", 0.2584, 0.7382, 0.2079], ["O", 0.8713, 0.7047, 0.0706], ["O", 0.6597, 0.4598, 0.2505], ["O", 0.9311, 0.8277, 0.4063], ["O", 0.9219, 0.2602, 0.0804], ["Ga", 0.1366, 0.1108, 0.8414], ["Be", 0.6308, 0.5016, 0.5679], ["Be", 0.0083, 0.1133, 0.6687], ["O", 0.5998, 0.728, 0.7199], ["Ga", 0.5444, 0.0148, 0.6907], ["O", 0.4164, 0.3219, 0.9109], ["Be", 0.7788, 0.7109, 0.1774], ["Be", 0.5674, 0.8343, 0.7979], ["Be", 0.1665, 0.9533, 0.62], ["O", 0.0974, 0.6244, 0.0333], ["O", 0.2935, 0.242, 0.6203], ["O", 0.4781, 0.0769, 0.9714], ["Ga", 0.2397, 0.5923, 0.0903], ["Be", 0.0127, 0.0417, 0.2334], ["Ga", 0.9108, 0.2134, 0.4201], ["O", 0.9543, 0.563, 0.5021], ["Be", 0.7833, 0.5137, 0.2458], ["O", 0.7283, 0.5442, 0.658], ["Ga", 0.5571, 0.7413, 0.5668], ["Ga", 0.6618, 0.3013, 0.2448], ["Ga", 0.7968, 0.0147, 0.8311], ["O", 0.5272, 0.5311, 0.9237], ["Be", 0.0377, 0.1963, 0.0414], ["Ga", 0.621, 0.0991, 0.0306], ["O", 0.3114, 0.9041, 0.0233], ["Ga", 0.7759, 0.8647, 0.3888], ["Ga", 0.6205, 0.6543, 0.9567], ["O", 0.3931, 0.6668, 0.0622], ["O", 0.4795, 0.6307, 0.2762], ["O", 0.6435, 0.6722, 0.1161]]}, "run_times": ["r²SCAN and HSE06 on the channel's crystal in our DFT code (8 atoms): 28 s on 16 vCPUs (AMD EPYC).", "melt, quench and vibrations of the glass with PET-MAD, 6 runs (135 atoms): 3,420 to 3,479 s each on 4 vCPUs (AMD EPYC).", "r²SCAN relaxation of the glass in our DFT code, 6 runs (135 atoms): 154 to 451 s each on 16 vCPUs (AMD EPYC).", "levels of the glass in our DFT code, once with HSE06 and twice with dielectric-dependent PBE0, 6 runs (135 atoms): 289 to 646 s each on 16 vCPUs (AMD EPYC, Intel Xeon).", "melt and quench of the insulator on the channel with PET-MAD, 10 runs (289 atoms): 1,224 to 2,544 s each on 16 vCPUs (AMD EPYC).", "r²SCAN relaxation of the stack in our DFT code, 10 runs (289 atoms): 226 to 557 s each on 16 vCPUs (AMD EPYC, Intel Xeon)."]}